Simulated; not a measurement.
{"formula": "Mg2NiCu", "space_group": "P4/mmm", "property": "orbital make-up of the electronic states", "method": {"name": "r²SCAN, with Löwdin's projections of the states", "program": "our DFT code", "known_error": "In our tests on 61 crystals, our DFT code and VASP agreed within 0.05 eV on a centre and 1 point on a share nine times in ten, but another choice of orbitals often changes a share by 10 to 60% of itself, and typically moves a centre by 0.1 eV, or by 0.3 for an early metal's d and 0.7 for a metal's p."}, "notes": ["Our DFT code projects the states on free atoms' orbitals, made orthogonal by Löwdin's method, and our own script averages over energy, so counts and shares are approximate.", "A shell's centre is the mean energy of the middle 80% of its filled states, over all its element's atoms, and its marks are the means around their 10% and 90% points. Its count includes its share of the bonds, so a formally empty shell has one too.", "Energies are from the Fermi level, and states are counted down to −12 eV. A shell may have gaps between its marks, so its centre is a mean and needn't be a level. Weight in a distant band can pull a mark far out, and the centre too.", "Densities of states are of both spins, and are converged to about 5%, except beside narrow peaks and in dips. Those at the Fermi level are averaged over about 0.1 eV, so beside a steep edge they take in its tail."], "caution": "Some of these results are doubtful; see the notes after them.", "values": {"filled_shells": {"Ni 3d": {"electrons_per_atom": 9.1, "centre_eV": -1.7, "lower_mark_eV": -2.7, "upper_mark_eV": -1.0}, "Cu 3d": {"electrons_per_atom": 9.9, "centre_eV": -3.19, "lower_mark_eV": -3.8, "upper_mark_eV": -2.5}}, "states_at_the_fermi_level_per_eV_per_atom": 0.37, "mean_states_per_eV_per_atom_in_ranges_from_the_fermi_level": {"−1.5 to 0 eV": 0.84, "−0.3 to 0 eV": 0.35, "0 to 0.3 eV": 0.39, "0 to 1.5 eV": 0.32}, "shares_at_the_fermi_level_percent": {"Ni 3d": 31, "Cu 3d": 4, "the rest": 65}, "states_at_the_fermi_level_per_eV_per_atom_of_its_element": {"Ni 3d": 0.47, "Cu 3d": 0.063}}, "structure": {"cell": {"a": 3.043, "c": 6.247}, "sites": [["Mg", "2g", 0, 0, 0.2409], ["Ni", "1c", 0.5, 0.5, 0], ["Cu", "1d", 0.5, 0.5, 0.5]], "relaxed_in": "r²SCAN", "starting_structure": "a calculated one from the Alexandria database"}, "ground_state": {"method": "r²SCAN", "program": "our DFT code", "energy_above_hull_meV_per_atom": 61, "magnetic_order": "antiferromagnetic", "kind_of_order_is_decided_in_this_method": false}, "notes_on_the_results": {"notes": ["Within 1.5 eV of the Fermi level the density of states, per eV and atom and averaged over about 0.1 eV, is highest (2.14) at −1.45 eV. It stays above half of that from −2.38 to −1.12 eV, which reaches beyond those 1.5 eV. Within 1.5 eV of the Fermi level it is lowest (0.25) at +1.25 eV.", "The rest of the states lies in shells that aren't named, such as most elements' outer s, or in no orbital, as between the atoms. At the Fermi level it is so large that the named shells are a poor description. Most metals' empty p shells aren't projected on, so their neighbours' counts and shares take in part of that weight.", "The remaining notes are on the crystal's structure and ground state.", "The crystal's relaxation began in space group Pmmm with 4 atoms in the primitive cell, and ended within 0.03 Å of the higher symmetry of space group P4/mmm.", "The magnetic order is undecided, since the lowest states are too close to rank with confidence. DFT often gives a metal weak moments that the real one lacks, so this one's may not be real."]}, "run_times": {"this_property": ["Our DFT code, r²SCAN single point with density of states (8 atoms, 432 k-points, 2,904-point k-mesh for the density of states, spin-polarised): 21 s on 16 vCPUs (Intel Xeon)."]}}